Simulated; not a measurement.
{"formula": "Mg3SiO4F2", "space_group": "Pnma", "property": "refractive index and optical absorption", "method": {"name": "r²SCAN by independent particles, moved to HSE06's gap, without excitons, local fields, phonons or spin–orbit coupling", "program": "dft", "known_error": "In our tests on 54 crystals with direct gaps over 1.2 eV, it missed the refractive index measured below the gap by 3% on average, while Abbe numbers were about a quarter too high, and absorption near the edge was often only half the measured."}, "notes": ["The onsets share the error of HSE06's gap. In our tests on 19 crystals other than halides to which it gave over 6 eV, HSE06 missed the measured gap, mostly an edge of absorption, by 0.65 eV on average, and was usually too narrow.", "The remaining notes are on the crystal's structure and ground state.", "The gap in r²SCAN is typically 20 to 30% too narrow, by our tests."], "values": {"refractive_index_at_long_wavelengths": 1.55, "electronic_permittivity": 2.39, "refractive_index_at_589_nm": 1.56, "refractive_index_at_589_nm_by_polarisation": {"along a": 1.55, "along b": 1.55, "along c": 1.57}, "birefringence_at_long_wavelengths": 0.015, "birefringence_at_589_nm": 0.015, "abbe_number": 88, "onset_of_direct_absorption_at_1_per_μm_eV": 7.85, "onset_above_band_gap_eV": 0.66, "onset_of_direct_absorption_at_10_per_μm_eV": 8.43, "direct_absorption_at_589_nm_per_μm": 0, "efficiency_of_an_ideal_solar_cell_0.5_μm_thick_by_direct_absorption_percent": 0.0}, "measured": ["Measured: refractive index 1.573 (norbergite, at 589 nm)."], "structure": {"cell": {"a": 10.248, "b": 8.718, "c": 4.707}, "sites": [["Mg", "4c", 0.0933, 0.25, 0.0065], ["Mg", "8d", 0.1328, 0.5698, 0.5101], ["Si", "4c", 0.2802, 0.25, 0.5806], ["O", "4c", 0.279, 0.25, 0.2379], ["O", "4c", 0.4261, 0.25, 0.7227], ["O", "8d", 0.2086, 0.103, 0.7326], ["F", "8d", 0.0332, 0.0846, 0.2733]], "relaxed_in": "r²SCAN", "starting_structure": "a measured one from the Crystallography Open Database"}, "ground_state": {"method": "r²SCAN", "program": "dft", "energy_above_hull_meV_per_atom": 0, "magnetic_order": "none"}, "notes_on_the_results": {"notes": ["Every transition is moved up by 1.07 eV, which makes the least direct gap 7.19 eV, as in HSE06. That is also its band gap.", "The transition across r²SCAN's least direct gap, at Γ, is forbidden or nearly so: its Kane energy 2|p|²/m is under 0.01 eV. The first transition at that point whose mean Kane energy is 1 eV or more lies 0.63 eV higher.", "Direct absorption that is under 1 per μm, but can still matter in a thick piece, begins at the least direct gap of 7.19 eV.", "Some polarisation reaches 1 per μm at 7.82 eV, and at 7.96 eV all of them do, a spread of 0.14 eV. By axis, it is first reached at 7.82 eV along a, 7.86 eV along b and 7.96 eV along c.", "Up to 14 eV, the mean ε₂, smoothed, has a peak of 2.0 at 11.5 eV."]}, "run_times": {"this_property": ["HSE06 single point (40 atoms, 16 k-points): 2.3 min on 16 vCPUs (AMD EPYC).", "r²SCAN single point with independent-particle optics, 2 runs (40 atoms, 54 k-points): 11 s (1 k-point for the optics, 72 empty bands) and 4.5 min (106 empty bands) on 16 vCPUs (AMD EPYC).", "Together these used 1.9 vCPU-hours."]}}